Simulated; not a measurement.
{"formula": "Ga2TeS4", "space_group": "I4/m", "property": "band gap", "method": {"name": "HSE06, without phonons or spin–orbit coupling, but for the values that name the coupling", "program": "dft", "known_error": "In our tests on 150 semiconductors to which it gave 1 to 4 eV, HSE06 missed the measured gap by 0.3 eV on average, and was up to about 1 eV too narrow in ionic ones."}, "notes": ["HSE06's band edges were sought on its k-mesh, at points where the ground state's bands lie at or near their edges, and where its own levels pointed to a narrower gap. So a place that symmetry doesn't fix is usually taken from those bands, and is only rough.", "The change that spin–orbit coupling makes to the gap is from HSE06 made self-consistent with it.", "Coordinates of k are in the reciprocal axes of the conventional cell."], "values": {"band_gap_eV": 2.59, "gap_type": "indirect", "valence_top_at": "near k = (0, 0, 0.52)", "conduction_bottom_at": "near k = (0.27, 0.17, 0)", "least_direct_gap_eV": 3.03, "least_direct_gap_at": "near k = (0.04, 0.08, 0.55)", "band_gap_with_spin_orbit_eV": 2.6, "least_direct_gap_with_spin_orbit_eV": 2.91}, "structure": {"cell": {"a": 7.246, "c": 6.138}, "sites": [["Ga", "4d", 0, 0.5, 0.25], ["Te", "2a", 0, 0, 0], ["S", "8h", 0.1662, 0.333, 0]], "relaxed_in": "r²SCAN+rVV10", "starting_structure": "a calculated one from the Alexandria database"}, "ground_state": {"method": "r²SCAN+rVV10", "program": "dft", "energy_above_hull_meV_per_atom": 8, "band_gap_eV": 2.03, "band_gap_with_spin_orbit_eV": 2.03, "magnetic_order": "none"}, "run_times": {"this_property": ["HSE06 single point with band energies, 2 runs (7 atoms, bands at 4 k-points): 9 s (3×3×3 k-mesh) and 18 s (4×4×4 k-mesh) on 16 vCPUs (AMD EPYC).", "HSE06+SOC single point with band energies (7 atoms, 3×3×3 k-mesh, bands at 4 k-points): 55 s on 16 vCPUs (AMD EPYC).", "Together these used 22 vCPU-minutes."]}}